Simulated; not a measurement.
{"formula": "LaNiCuAs2", "space_group": "I-4m2", "property": "band gap", "method": {"name": "HSE06, without phonons or spin–orbit coupling", "program": "dft", "known_error": "In our tests HSE06 closed several narrow gaps, of up to 0.3 eV, and an optical one of 0.75 eV. A zero can also be false where the real crystal has a lower symmetry."}, "values": {"band_gap_eV": 0.0}, "structure": {"cell": {"a": 4.052, "c": 11.005}, "sites": [["La", "2a", 0, 0, 0], ["Ni", "2c", 0, 0.5, 0.25], ["Cu", "2d", 0, 0.5, 0.75], ["As", "4e", 0, 0, 0.3653]], "relaxed_in": "r²SCAN", "starting_structure": "a calculated one from the Alexandria database"}, "ground_state": {"method": "r²SCAN", "program": "dft", "energy_above_hull_meV_per_atom": 56, "band_gap_eV": 0.0, "magnetic_order": "none"}, "run_times": {"this_property": ["HSE06 single point with band energies (5 atoms, 243 k-points, bands at 8 k-points): 27 s on 16 vCPUs (AMD EPYC)."]}}